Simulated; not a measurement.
{"material": "amorphous Al₀.₉Y₀.₁O₁.₅ on SiGe", "family": "amorphous insulators on silicon, germanium and other cubic channels", "design": {"channel": "SiGe", "host": "Al", "guest": "Y", "share": 0.1, "nitrogen": 0}, "what": "one periodic stack of amorphous Al₀.₉Y₀.₁O₁.₅ and SiGe(001), with two interfaces", "formula": "Al50Y6Ge44O100Si44", "method": "A stack is periodic, with two abrupt interfaces on SiGe(001), and has no native oxide, interlayer, hydrogen or fixed charge. The insulator has just enough extra anions to take the electrons of the faces' cut bonds. The channel is an unstrained, ordered cell of eight atoms, and not a random alloy. The insulator was melted and quenched between the faces by the learned potential PET-MAD, with every mass set to 25 u, under restraints that keep the channel whole, its back bonds free of anions, the anions apart and the film unpolarised. Then r²SCAN relaxed it for up to about eight steps at one k-point, with the channel's inner planes held, and lined up the two sides by the potentials at their atoms. The insulator's edges are medians over 6 cells of the glass alone, which PET-MAD quenched and r²SCAN relaxed. They are from PBE0 with 1/ε∞ of exact exchange, in one snapshot of PET-MAD's zero-point and 300 K vibrations. The channel's edges are HSE06's at r²SCAN's lattice, with the valence edge raised as spin–orbit coupling raises r²SCAN's. The code is our DFT code, but for the channel's lattice and spin–orbit shift and the glass's ε∞, which are VASP's.", "check_against_measurements": {"summary": "This method failed its check, against internal photoemission from one group on 12 channels and photoemission from seven groups on silicon. Between channels, a change in the insulator's conduction edge over the channel's valence edge was 0.68 eV off (root mean square), where 0.5 was allowed and predicting no change gives 0.70. A change of insulator was 0.69 eV off for electrons, against 0.64, and 0.87 for holes, against 0.92. Without silica, both were about twice as far off as predicting no change. Against internal photoemission, the conduction edges of insulators other than silica lay 0.5 eV too low on silicon, on average, and 0.5 eV too high on germanium. Barriers for holes were 0.7 eV too high on average, and Al₂O₃'s and HfO₂'s on silicon 0.9 to 2.3 eV too high. Nine of the alloy channels weren't compared, SiGe among them. The channel's gap, which the barrier for electrons subtracts, is unchecked, as are the density, the permittivity and the bonds.", "properties": {}}, "caveats": ["The potential feels no long-range field, and it sets where the ions near the interface end up, and so the interface's dipole. Melting eight pairs again in r²SCAN moved their mean barriers by up to 0.7 eV, and the standard errors leave that out.", "A stack has a gap if r²SCAN gives it over 0.3 eV at its one k-point. The others are averaged in, and the mean is unsound if they are the majority.", "By our own rule, a cell is partly crystallised if its cations' strongest Bragg peak is over half a perfect crystal's. Glassy ones have 0.15 to 0.4 of it, and some lie between.", "The hybrid's gaps of these glasses can miss those of real films by about 2 eV either way. Silica's is 9.9 eV against a measured 8.9 (Afanas'ev and Stesmans, 2000)."], "this_stack": {"electron_barrier_ev": 1.184, "hole_barrier_ev": 4.981, "r2scan_gap_at_one_k_point_ev": 0.497}, "mean_of_all_stacks": {"electron_barrier_ev": 2.011, "hole_barrier_ev": 4.156, "percent_with_a_gap": 90.0}, "partly_crystallised": false, "strongest_bragg_peak_of_the_cations": 0.195, "mean_atom_of_the_channel_faces": {"bonds_to_insulator_anions": 2.062, "bonds_to_insulator_cations": 0.0, "bonds_along_the_face": 0.0, "share_with_under_four_bonds": 0.0}, "largest_force_left_ev_angstrom": 0.139, "quench_ps": 14.1, "structure_from_learned_potential": {"lattice_angstrom": [[11.106, 0.0, 0.0], [0.0, 11.106, 0.0], [0.0, 0.0, 31.299]], "sites_fractional": [["Si", 0.9871, 0.9681, 0.4502], ["Ge", 0.2613, 0.2758, 0.4363], ["Si", 0.9969, 0.4882, 0.4714], ["Ge", 0.2719, 0.7735, 0.4435], ["Si", 0.4611, 0.9985, 0.4506], ["Ge", 0.7814, 0.2879, 0.4479], ["Si", 0.4831, 0.4758, 0.4429], ["Ge", 0.7683, 0.7658, 0.4479], ["Si", 0.1089, 0.3936, 0.4013], ["Ge", 0.3766, 0.1247, 0.3971], ["Si", 0.1194, 0.874, 0.4], ["Ge", 0.3842, 0.6257, 0.4003], ["Si", 0.6289, 0.379, 0.3997], ["Ge", 0.8881, 0.1251, 0.4066], ["Si", 0.6148, 0.8874, 0.4073], ["Ge", 0.8962, 0.6151, 0.4074], ["Si", 0.0052, 0.2511, 0.3574], ["Ge", 0.2428, 0.0005, 0.3549], ["Si", 0.0026, 0.7457, 0.3566], ["Ge", 0.2461, 0.5048, 0.3562], ["Si", 0.5081, 0.2503, 0.3553], ["Ge", 0.7481, 0.0062, 0.3599], ["Si", 0.508, 0.7544, 0.3575], ["Ge", 0.7533, 0.5079, 0.3572], ["Si", 0.1223, 0.125, 0.3105], ["Ge", 0.3778, 0.375, 0.3105], ["Si", 0.1223, 0.625, 0.3105], ["Ge", 0.3778, 0.875, 0.3105], ["Si", 0.6223, 0.125, 0.3105], ["Ge", 0.8778, 0.375, 0.3105], ["Si", 0.6223, 0.625, 0.3105], ["Ge", 0.8778, 0.875, 0.3105], ["Si", 0.0027, 0.0, 0.2661], ["Ge", 0.2472, 0.25, 0.2661], ["Si", 0.0027, 0.5, 0.2661], ["Ge", 0.2472, 0.75, 0.2661], ["Si", 0.5027, 0.0, 0.2661], ["Ge", 0.7472, 0.25, 0.2661], ["Si", 0.5027, 0.5, 0.2661], ["Ge", 0.7472, 0.75, 0.2661], ["Si", 0.1223, 0.375, 0.2218], ["Ge", 0.3778, 0.125, 0.2218], ["Si", 0.1223, 0.875, 0.2218], ["Ge", 0.3778, 0.625, 0.2218], ["Si", 0.6223, 0.375, 0.2218], ["Ge", 0.8778, 0.125, 0.2218], ["Si", 0.6223, 0.875, 0.2218], ["Ge", 0.8778, 0.625, 0.2218], ["Si", 0.0027, 0.25, 0.1774], ["Ge", 0.2472, 0.0, 0.1774], ["Si", 0.0027, 0.75, 0.1774], ["Ge", 0.2472, 0.5, 0.1774], ["Si", 0.5027, 0.25, 0.1774], ["Ge", 0.7472, 0.0, 0.1774], ["Si", 0.5027, 0.75, 0.1774], ["Ge", 0.7472, 0.5, 0.1774], ["Si", 0.1223, 0.125, 0.1331], ["Ge", 0.3778, 0.375, 0.1331], ["Si", 0.1223, 0.625, 0.1331], ["Ge", 0.3778, 0.875, 0.1331], ["Si", 0.6223, 0.125, 0.1331], ["Ge", 0.8778, 0.375, 0.1331], ["Si", 0.6223, 0.625, 0.1331], ["Ge", 0.8778, 0.875, 0.1331], ["Si", 0.0039, 0.9961, 0.0893], ["Ge", 0.2404, 0.2575, 0.0903], ["Si", 0.0075, 0.5007, 0.0864], ["Ge", 0.25, 0.7463, 0.0864], ["Si", 0.4991, 0.0006, 0.0898], ["Ge", 0.7502, 0.2518, 0.0897], ["Si", 0.5123, 0.4936, 0.0908], ["Ge", 0.7495, 0.7516, 0.0874], ["Si", 0.1261, 0.3739, 0.0395], ["Ge", 0.3749, 0.1356, 0.0505], ["Si", 0.1249, 0.8782, 0.0433], ["Ge", 0.3916, 0.6121, 0.0463], ["Si", 0.645, 0.3908, 0.0446], ["Ge", 0.8779, 0.123, 0.0475], ["Si", 0.6138, 0.874, 0.0449], ["Ge", 0.8939, 0.637, 0.0436], ["Si", 0.0077, 0.2303, 0.0019], ["Ge", 0.2298, 0.0357, 0.0043], ["Si", 0.0147, 0.7549, 0.996], ["Ge", 0.308, 0.457, 0.9954], ["Si", 0.5168, 0.2531, 0.0135], ["Ge", 0.7135, 0.0322, 0.0056], ["Si", 0.5237, 0.7218, 0.0028], ["Ge", 0.7596, 0.54, 0.9928], ["Al", 0.3429, 0.9656, 0.5868], ["O", 0.4308, 0.7602, 0.9663], ["O", 0.3933, 0.0422, 0.7909], ["O", 0.2384, 0.4452, 0.749], ["O", 0.5808, 0.7549, 0.5671], ["O", 0.5366, 0.3018, 0.7859], ["Al", 0.6309, 0.8523, 0.7648], ["O", 0.614, 0.5467, 0.6448], ["O", 0.5297, 0.1216, 0.7171], ["Al", 0.9211, 0.9586, 0.7492], ["O", 0.1258, 0.4647, 0.4972], ["O", 0.2844, 0.7557, 0.8968], ["O", 0.067, 0.4337, 0.6583], ["O", 0.7521, 0.0038, 0.9514], ["O", 0.3041, 0.0033, 0.9574], ["Y", 0.2348, 0.7697, 0.6552], ["Al", 0.3952, 0.0551, 0.9177], ["Al", 0.1379, 0.1093, 0.5267], ["O", 0.7056, 0.752, 0.7315], ["O", 0.2128, 0.1924, 0.7945], ["Al", 0.7851, 0.2674, 0.6367], ["Al", 0.4375, 0.8047, 0.9136], ["O", 0.3438, 0.8084, 0.8107], ["Y", 0.5492, 0.5504, 0.8335], ["O", 0.1583, 0.5607, 0.8811], ["O", 0.0715, 0.4112, 0.8107], ["O", 0.1378, 0.6858, 0.8093], ["O", 0.7054, 0.4876, 0.7879], ["Y", 0.4176, 0.2014, 0.8363], ["Al", 0.8707, 0.2383, 0.8556], ["Al", 0.3665, 0.7677, 0.7557], ["O", 0.2914, 0.0807, 0.5514], ["O", 0.38, 0.3769, 0.4563], ["Al", 0.2713, 0.6957, 0.8427], ["Al", 0.4338, 0.7203, 0.5857], ["O", 0.8837, 0.0087, 0.8049], ["Al", 0.2947, 0.9605, 0.8237], ["Al", 0.598, 0.6065, 0.5296], ["O", 0.7869, 0.1609, 0.8955], ["O", 0.3083, 0.8115, 0.5758], ["O", 0.6284, 0.3058, 0.6343], ["O", 0.5167, 0.727, 0.8755], ["O", 0.1374, 0.9334, 0.8173], ["O", 0.699, 0.2624, 0.7276], ["O", 0.0177, 0.1802, 0.848], ["O", 0.4335, 0.1781, 0.6439], ["Al", 0.3117, 0.4611, 0.8808], ["O", 0.6641, 0.3499, 0.9432], ["O", 0.3192, 0.0438, 0.869], ["O", 0.2138, 0.7176, 0.4908], ["Al", 0.089, 0.4089, 0.7524], ["O", 0.5068, 0.9948, 0.5929], ["O", 0.4688, 0.4019, 0.7041], ["O", 0.3491, 0.3238, 0.5392], ["O", 0.957, 0.4903, 0.7362], ["Al", 0.9223, 0.9285, 0.5752], ["Y", 0.8327, 0.6413, 0.7691], ["O", 0.1137, 0.1393, 0.9862], ["O", 0.0715, 0.2619, 0.7255], ["Al", 0.6986, 0.3346, 0.7797], ["O", 0.8982, 0.3805, 0.4737], ["Al", 0.9612, 0.1999, 0.5822], ["Y", 0.5822, 0.7118, 0.6804], ["O", 0.7009, 0.6018, 0.8739], ["O", 0.4746, 0.188, 0.9076], ["O", 0.7015, 0.2594, 0.4947], ["Al", 0.2948, 0.129, 0.6569], ["Al", 0.0664, 0.5594, 0.8347], ["O", 0.8313, 0.6391, 0.5919], ["O", 0.2062, 0.2232, 0.4889], ["Al", 0.0619, 0.2775, 0.6689], ["O", 0.9437, 0.2097, 0.6407], ["Al", 0.2045, 0.6443, 0.9274], ["Al", 0.7926, 0.9604, 0.6488], ["O", 0.6342, 0.6416, 0.9842], ["O", 0.9608, 0.7933, 0.5516], ["O", 0.3517, 0.5623, 0.8381], ["Al", 0.5602, 0.1526, 0.6153], ["Al", 0.9398, 0.7219, 0.627], ["Al", 0.5312, 0.2761, 0.7294], ["O", 0.6764, 0.006, 0.7635], ["O", 0.9567, 0.5885, 0.5096], ["O", 0.011, 0.055, 0.5681], ["O", 0.4343, 0.3392, 0.9775], ["O", 0.0859, 0.256, 0.555], ["Al", 0.1589, 0.1359, 0.7458], ["Al", 0.1117, 0.8195, 0.7742], ["Al", 0.8575, 0.682, 0.5362], ["Al", 0.4194, 0.1776, 0.5311], ["O", 0.2685, 0.9814, 0.6369], ["O", 0.2975, 0.5136, 0.94], ["Al", 0.9379, 0.5057, 0.6793], ["Al", 0.0115, 0.0131, 0.8422], ["O", 0.2578, 0.3189, 0.8658], ["Al", 0.74, 0.518, 0.611], ["Al", 0.684, 0.307, 0.5458], ["O", 0.8977, 0.6537, 0.6749], ["Al", 0.1388, 0.2774, 0.8326], ["O", 0.7081, 0.1104, 0.6513], ["O", 0.4799, 0.0881, 0.4907], ["O", 0.0668, 0.0107, 0.7429], ["O", 0.8102, 0.2569, 0.5788], ["O", 0.0692, 0.0161, 0.4888], ["Al", 0.5234, 0.4137, 0.6499], ["Al", 0.7343, 0.0704, 0.8105], ["Al", 0.8349, 0.5327, 0.8875], ["O", 0.921, 0.827, 0.9669], ["Al", 0.6609, 0.0195, 0.9001], ["O", 0.2674, 0.5619, 0.672], ["Al", 0.5203, 0.3295, 0.9258], ["O", 0.3741, 0.8879, 0.4649], ["Y", 0.1318, 0.6558, 0.5443], ["O", 0.9176, 0.2824, 0.9667], ["O", 0.6752, 0.4721, 0.56], ["O", 0.8399, 0.5378, 0.9442], ["Al", 0.4187, 0.0276, 0.737], ["O", 0.4318, 0.6328, 0.7398], ["O", 0.7679, 0.9648, 0.5825], ["O", 0.9255, 0.8823, 0.6319], ["O", 0.5493, 0.5355, 0.4834], ["O", 0.2115, 0.4776, 0.5776], ["O", 0.4808, 0.8728, 0.7379], ["O", 0.1147, 0.6774, 0.97], ["O", 0.8277, 0.4247, 0.6473], ["O", 0.4727, 0.4175, 0.8826], ["Al", 0.6691, 0.7565, 0.8661], ["Al", 0.6291, 0.8914, 0.5907], ["Al", 0.371, 0.4518, 0.5694], ["O", 0.2888, 0.0981, 0.714], ["O", 0.8615, 0.3748, 0.883], ["O", 0.4456, 0.5836, 0.5573], ["O", 0.4243, 0.7361, 0.6416], ["O", 0.0933, 0.6961, 0.6167], ["Al", 0.3446, 0.5117, 0.7179], ["O", 0.8279, 0.0038, 0.705], ["O", 0.8788, 0.8774, 0.4677], ["O", 0.226, 0.8014, 0.733], ["Al", 0.8698, 0.9127, 0.9246], ["O", 0.5139, 0.9486, 0.9159], ["O", 0.745, 0.8743, 0.8901], ["Al", 0.2234, 0.4411, 0.6363], ["O", 0.7269, 0.6975, 0.5054], ["O", 0.7811, 0.2289, 0.8092], ["Al", 0.8017, 0.2925, 0.9297], ["O", 0.205, 0.2598, 0.648], ["O", 0.6642, 0.7661, 0.81], ["O", 0.6667, 0.8609, 0.6462], ["O", 0.6195, 0.0606, 0.8472], ["Al", 0.6935, 0.0989, 0.7127], ["O", 0.5981, 0.1446, 0.9926], ["O", 0.9569, 0.8054, 0.7622], ["O", 0.5542, 0.2184, 0.5624], ["O", 0.9817, 0.9578, 0.8914], ["O", 0.3895, 0.42, 0.6227], ["Al", 0.1883, 0.3492, 0.5274], ["O", 0.9184, 0.5959, 0.8437]]}, "structure_after_r2scan": {"lattice_angstrom": [[11.106, 0.0, 0.0], [0.0, 11.106, 0.0], [0.0, 0.0, 31.299]], "sites_fractional": [["Si", 0.9828, 0.9675, 0.4456], ["Ge", 0.2585, 0.2733, 0.4327], ["Si", 0.9929, 0.4855, 0.4635], ["Ge", 0.266, 0.7715, 0.4393], ["Si", 0.4569, 0.9954, 0.4463], ["Ge", 0.7754, 0.2863, 0.4439], ["Si", 0.4798, 0.4744, 0.4389], ["Ge", 0.7629, 0.7677, 0.4438], ["Si", 0.1077, 0.3913, 0.4], ["Ge", 0.3736, 0.1242, 0.3947], ["Si", 0.1159, 0.8716, 0.3975], ["Ge", 0.3806, 0.6258, 0.3983], ["Si", 0.6268, 0.3778, 0.3972], ["Ge", 0.8841, 0.126, 0.4046], ["Si", 0.6122, 0.8866, 0.4057], ["Ge", 0.8893, 0.6185, 0.4061], ["Si", 0.0036, 0.2506, 0.356], ["Ge", 0.241, 0.9982, 0.3533], ["Si", 0.9993, 0.7438, 0.355], ["Ge", 0.2446, 0.5026, 0.3548], ["Si", 0.5063, 0.2494, 0.3539], ["Ge", 0.7471, 0.0041, 0.3585], ["Si", 0.5061, 0.7535, 0.3562], ["Ge", 0.7525, 0.5069, 0.3557], ["Si", 0.1223, 0.125, 0.3105], ["Ge", 0.3778, 0.375, 0.3105], ["Si", 0.1223, 0.625, 0.3105], ["Ge", 0.3778, 0.875, 0.3105], ["Si", 0.6223, 0.125, 0.3105], ["Ge", 0.8778, 0.375, 0.3105], ["Si", 0.6223, 0.625, 0.3105], ["Ge", 0.8778, 0.875, 0.3105], ["Si", 0.0027, 0.0, 0.2661], ["Ge", 0.2472, 0.25, 0.2661], ["Si", 0.0027, 0.5, 0.2661], ["Ge", 0.2472, 0.75, 0.2661], ["Si", 0.5027, 0.0, 0.2661], ["Ge", 0.7472, 0.25, 0.2661], ["Si", 0.5027, 0.5, 0.2661], ["Ge", 0.7472, 0.75, 0.2661], ["Si", 0.1223, 0.375, 0.2218], ["Ge", 0.3778, 0.125, 0.2218], ["Si", 0.1223, 0.875, 0.2218], ["Ge", 0.3778, 0.625, 0.2218], ["Si", 0.6223, 0.375, 0.2218], ["Ge", 0.8778, 0.125, 0.2218], ["Si", 0.6223, 0.875, 0.2218], ["Ge", 0.8778, 0.625, 0.2218], ["Si", 0.0027, 0.25, 0.1774], ["Ge", 0.2472, 0.0, 0.1774], ["Si", 0.0027, 0.75, 0.1774], ["Ge", 0.2472, 0.5, 0.1774], ["Si", 0.5027, 0.25, 0.1774], ["Ge", 0.7472, 0.0, 0.1774], ["Si", 0.5027, 0.75, 0.1774], ["Ge", 0.7472, 0.5, 0.1774], ["Si", 0.1223, 0.125, 0.1331], ["Ge", 0.3778, 0.375, 0.1331], ["Si", 0.1223, 0.625, 0.1331], ["Ge", 0.3778, 0.875, 0.1331], ["Si", 0.6223, 0.125, 0.1331], ["Ge", 0.8778, 0.375, 0.1331], ["Si", 0.6223, 0.625, 0.1331], ["Ge", 0.8778, 0.875, 0.1331], ["Si", 0.0022, 0.9958, 0.0884], ["Ge", 0.2411, 0.2553, 0.0898], ["Si", 0.0073, 0.5005, 0.0857], ["Ge", 0.2491, 0.7455, 0.0858], ["Si", 0.4993, 0.9983, 0.089], ["Ge", 0.7507, 0.251, 0.0889], ["Si", 0.5107, 0.4939, 0.09], ["Ge", 0.7498, 0.7506, 0.0865], ["Si", 0.1228, 0.3685, 0.0383], ["Ge", 0.372, 0.1299, 0.0491], ["Si", 0.1224, 0.8758, 0.0415], ["Ge", 0.3893, 0.6106, 0.0441], ["Si", 0.641, 0.3863, 0.0433], ["Ge", 0.8763, 0.1219, 0.045], ["Si", 0.6121, 0.8707, 0.0425], ["Ge", 0.8926, 0.6341, 0.0413], ["Si", 0.0078, 0.2256, 0.9983], ["Ge", 0.2269, 0.0308, 0.0023], ["Si", 0.0118, 0.7545, 0.9934], ["Ge", 0.3045, 0.4524, 0.9941], ["Si", 0.5133, 0.2473, 0.0124], ["Ge", 0.7101, 0.0299, 0.0031], ["Si", 0.5236, 0.7155, 0.9998], ["Ge", 0.757, 0.5325, 0.9922], ["Al", 0.335, 0.96, 0.582], ["O", 0.4332, 0.7449, 0.9611], ["O", 0.3842, 0.0317, 0.7872], ["O", 0.2284, 0.4437, 0.7438], ["O", 0.5733, 0.7482, 0.5622], ["O", 0.5299, 0.2937, 0.7827], ["Al", 0.6257, 0.8462, 0.7608], ["O", 0.6049, 0.5398, 0.64], ["O", 0.5218, 0.1151, 0.7133], ["Al", 0.9154, 0.9507, 0.7452], ["O", 0.1195, 0.4626, 0.4926], ["O", 0.2825, 0.7446, 0.8927], ["O", 0.0583, 0.4275, 0.6534], ["O", 0.7444, 0.0003, 0.9478], ["O", 0.2963, 0.9907, 0.9546], ["Y", 0.226, 0.7639, 0.6508], ["Al", 0.3862, 0.0425, 0.9151], ["Al", 0.1314, 0.1066, 0.5224], ["O", 0.6959, 0.7416, 0.7276], ["O", 0.2084, 0.1873, 0.7895], ["Al", 0.7773, 0.2619, 0.6326], ["Al", 0.4355, 0.7923, 0.9093], ["O", 0.3358, 0.7966, 0.8063], ["Y", 0.5465, 0.5333, 0.8348], ["O", 0.1563, 0.553, 0.8772], ["O", 0.0651, 0.4028, 0.8066], ["O", 0.1339, 0.6725, 0.8054], ["O", 0.6981, 0.4792, 0.7859], ["Y", 0.4125, 0.1898, 0.8342], ["Al", 0.8667, 0.232, 0.8514], ["Al", 0.3595, 0.7602, 0.7511], ["O", 0.2841, 0.0763, 0.5469], ["O", 0.3763, 0.3758, 0.4515], ["Al", 0.2679, 0.6818, 0.8393], ["Al", 0.4252, 0.7155, 0.5807], ["O", 0.8766, 0.999, 0.8007], ["Al", 0.2876, 0.9488, 0.8201], ["Al", 0.5917, 0.6032, 0.526], ["O", 0.7852, 0.1539, 0.8907], ["O", 0.302, 0.8076, 0.5699], ["O", 0.6204, 0.298, 0.6302], ["O", 0.5137, 0.7201, 0.869], ["O", 0.1297, 0.9239, 0.8122], ["O", 0.6912, 0.2565, 0.7238], ["O", 0.0122, 0.1711, 0.8421], ["O", 0.4249, 0.1685, 0.6392], ["Al", 0.3057, 0.4498, 0.8788], ["O", 0.6602, 0.3382, 0.9373], ["O", 0.3131, 0.0319, 0.8654], ["O", 0.2071, 0.7141, 0.4863], ["Al", 0.0804, 0.4048, 0.7483], ["O", 0.499, 0.9883, 0.588], ["O", 0.4606, 0.3942, 0.6998], ["O", 0.3429, 0.3189, 0.5339], ["O", 0.9497, 0.4876, 0.7318], ["Al", 0.9118, 0.9244, 0.5703], ["Y", 0.8222, 0.6367, 0.7684], ["O", 0.1129, 0.1339, 0.9821], ["O", 0.065, 0.2587, 0.7212], ["Al", 0.6919, 0.3262, 0.7763], ["O", 0.8919, 0.3793, 0.4681], ["Al", 0.953, 0.1956, 0.5778], ["Y", 0.5728, 0.7045, 0.676], ["O", 0.7002, 0.5981, 0.8711], ["O", 0.4648, 0.176, 0.9052], ["O", 0.6943, 0.2578, 0.4906], ["Al", 0.2863, 0.1214, 0.6527], ["Al", 0.0609, 0.5489, 0.8318], ["O", 0.8249, 0.6316, 0.5858], ["O", 0.1981, 0.2206, 0.4844], ["Al", 0.0538, 0.2719, 0.6648], ["O", 0.9356, 0.2044, 0.6363], ["Al", 0.2006, 0.6363, 0.9247], ["Al", 0.784, 0.9524, 0.6456], ["O", 0.6353, 0.6367, 0.9808], ["O", 0.9526, 0.7884, 0.5476], ["O", 0.3501, 0.5493, 0.8351], ["Al", 0.5525, 0.1456, 0.6111], ["Al", 0.9335, 0.717, 0.6204], ["Al", 0.5231, 0.2696, 0.7262], ["O", 0.6679, 0.0009, 0.7601], ["O", 0.9517, 0.588, 0.5025], ["O", 0.0005, 0.0507, 0.5631], ["O", 0.4305, 0.3315, 0.9755], ["O", 0.0774, 0.2513, 0.5502], ["Al", 0.1514, 0.131, 0.7417], ["Al", 0.1057, 0.8043, 0.7713], ["Al", 0.8517, 0.6768, 0.5305], ["Al", 0.4125, 0.1726, 0.5272], ["O", 0.2592, 0.9752, 0.6318], ["O", 0.2906, 0.504, 0.9371], ["Al", 0.9305, 0.5018, 0.6749], ["Al", 0.0045, 0.0044, 0.8379], ["O", 0.2515, 0.3097, 0.8617], ["Al", 0.7329, 0.5136, 0.6068], ["Al", 0.6761, 0.3027, 0.5418], ["O", 0.8899, 0.6483, 0.6678], ["Al", 0.1339, 0.2687, 0.8282], ["O", 0.7009, 0.1025, 0.6472], ["O", 0.4732, 0.0845, 0.4867], ["O", 0.0557, 0.0105, 0.7369], ["O", 0.8021, 0.2528, 0.5746], ["O", 0.0654, 0.0135, 0.4843], ["Al", 0.5158, 0.4058, 0.6457], ["Al", 0.7277, 0.0616, 0.8078], ["Al", 0.8323, 0.526, 0.8859], ["O", 0.9166, 0.824, 0.9637], ["Al", 0.6526, 0.0115, 0.8972], ["O", 0.2607, 0.554, 0.666], ["Al", 0.5141, 0.3155, 0.9246], ["O", 0.3683, 0.8855, 0.4595], ["Y", 0.1241, 0.648, 0.5385], ["O", 0.9202, 0.2723, 0.9611], ["O", 0.6671, 0.4675, 0.556], ["O", 0.8345, 0.5243, 0.9423], ["Al", 0.411, 0.021, 0.7335], ["O", 0.424, 0.6288, 0.7319], ["O", 0.7578, 0.9589, 0.5765], ["O", 0.9157, 0.8773, 0.6267], ["O", 0.5441, 0.5344, 0.4796], ["O", 0.2041, 0.4682, 0.5729], ["O", 0.4741, 0.8663, 0.7337], ["O", 0.108, 0.6761, 0.9654], ["O", 0.819, 0.4194, 0.6432], ["O", 0.4659, 0.4027, 0.8808], ["Al", 0.6671, 0.7514, 0.8618], ["Al", 0.6213, 0.8849, 0.586], ["Al", 0.3647, 0.4449, 0.5649], ["O", 0.2808, 0.0902, 0.7097], ["O", 0.8578, 0.3688, 0.8785], ["O", 0.4361, 0.5783, 0.5528], ["O", 0.4158, 0.732, 0.6365], ["O", 0.0878, 0.6911, 0.6113], ["Al", 0.3362, 0.506, 0.7126], ["O", 0.8175, 0.9936, 0.7016], ["O", 0.8727, 0.8791, 0.4629], ["O", 0.2175, 0.7929, 0.7292], ["Al", 0.8635, 0.91, 0.9219], ["O", 0.5068, 0.9381, 0.9114], ["O", 0.7392, 0.8697, 0.8867], ["Al", 0.2156, 0.4324, 0.6315], ["O", 0.7204, 0.6956, 0.5003], ["O", 0.7752, 0.2197, 0.8052], ["Al", 0.8004, 0.2849, 0.926], ["O", 0.1964, 0.2524, 0.6433], ["O", 0.6733, 0.7665, 0.806], ["O", 0.6581, 0.8539, 0.6414], ["O", 0.6116, 0.0551, 0.8442], ["Al", 0.6856, 0.0932, 0.7093], ["O", 0.5932, 0.1409, 0.9892], ["O", 0.9521, 0.7967, 0.7573], ["O", 0.5472, 0.2126, 0.5583], ["O", 0.9737, 0.9495, 0.8868], ["O", 0.3824, 0.4103, 0.618], ["Al", 0.1802, 0.3461, 0.5231], ["O", 0.9145, 0.5895, 0.8411]]}, "definitions": "The barrier for holes is the channel's valence edge less the insulator's, and that for electrons is the insulator's conduction edge less the channel's. By our own rule, the glass's valence edge passes over one filled level for every 20 anions, which in oxides usually puts it 0.2 to 0.7 eV under the highest, and with nitrogen can put it further. Its conduction edge passes over up to as many empty levels that are spread over fewer than ten atoms.", "run_times": ["r²SCAN and HSE06 on the channel's crystal in our DFT code (8 atoms): 40 s on 16 vCPUs (AMD EPYC).", "melt, quench and vibrations of the glass with PET-MAD, 6 runs (120 atoms): 1,290 to 1,602 s each on 4 vCPUs (Intel Xeon).", "r²SCAN relaxation of the glass in our DFT code, 6 runs (120 atoms): 128 to 296 s each on 16 vCPUs (AMD EPYC, Intel Xeon).", "levels of the glass in our DFT code, once with HSE06 and twice with dielectric-dependent PBE0, 6 runs (120 atoms): 147 to 430 s each on 16 vCPUs (AMD EPYC, Intel Xeon).", "melt and quench of the insulator on the channel with PET-MAD, 10 runs (244 atoms): 1,298 to 1,813 s each on 16 vCPUs (AMD EPYC).", "r²SCAN relaxation of the stack in our DFT code, 10 runs (244 atoms): 127 to 325 s each on 16 vCPUs (AMD EPYC, Intel Xeon)."]}